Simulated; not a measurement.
{"title": "SiCl₂(g) → SiCl₂*, at the two atoms of one dimer (bare Si and bare Si) on otherwise Cl-covered Si(001)-2×1", "sort": "addition to dangling bonds", "process": "epitaxy on Si from the vapour, or its doping, pretreatment or contamination", "equation": "SiCl₂(g) → SiCl₂*", "surface": "Cl-covered Si(001)-2×1: rows of dimers, eight to a cell. Each dangling bond bears Cl, except at the reacting site. The site is the two atoms of one dimer (Si and Si), which are bare. What it costs to uncover a site isn't counted. In the equation, * marks a group on the surface.", "molecules": ["dichlorosilylene"], "series": [{"series": "addition to dangling bonds, as the cover of the other sites changes (reaction: SiCl₂(g) → SiCl₂*; crystal: Si; face: (001)-2×1; at the two atoms of one dimer (bare Si and bare Si))", "what_changes": "the cover of the other sites", "here": "Cl"}, {"series": "addition to dangling bonds, as the reaction changes (crystal: Si; face: (001)-2×1; cover of the other sites: Cl; at the two atoms of one dimer (bare Si and bare Si))", "what_changes": "the reaction", "here": "SiCl₂(g) → SiCl₂*"}, {"series": "addition to dangling bonds, as the crystal changes (reaction: SiCl₂(g) → SiCl₂*; face: (001)-2×1; cover of the other sites: Cl; site: the two atoms of one dimer)", "what_changes": "the crystal", "here": "Si, at the two atoms of one dimer (bare Si and bare Si)"}, {"series": "addition to dangling bonds, as the site's atoms change (reaction: SiCl₂(g) → SiCl₂*; crystal: Si; face: (001)-2×1; cover of the other sites: Cl; site: the two atoms of one dimer)", "what_changes": "the site's atoms", "here": "at the two atoms of one dimer (bare Si and bare Si)"}], "method": {"slab": "The slab has 7 atomic layers, and was built at the bulk's r²SCAN+rVV10 lattice constants. Its lowest two layers are held, as is the underside's ending of H. The top's reconstruction and cover were chosen, and weren't tested against others. For this record DFT relaxed all but the 64 held atoms of the slab's 158 (Si₁₁₂H₃₂Cl₁₄), in a periodic cell of 15.37 by 15.37 Å at 90° (2.36 nm²) that is 27.5 Å high.", "dft": "Plane-wave PAW DFT in our DFT code, with a cutoff of 510 eV (around which the plane waves fade out), the single k-point (0.25, 0.25), Gaussian smearing of 0.02 eV and a dipole correction. Each gas is one molecule in a box, at the same cutoff. Structures were converged on r²SCAN+rVV10's own forces, to 0.03 eV/Å unless a doubt says otherwise, by our optimiser, in which a learned potential only chooses the next point. Each energy is then a single point with a search for lower electronic states, magnetic ones included. The values in HSE06-D3(BJ), rev-vdW-DF2 and RPBE are such single points on r²SCAN+rVV10's structures, and not those methods' own minima or saddles. RPBE has no dispersion term, so can put a state that dispersion binds, as it does a large adsorbed molecule, far too high.", "search": "Paths were searched with the potential PET-MAD (PET-MAD-S 1.6, learned from r²SCAN without spin), with D3(BJ) added. From 1 choice of reacting atoms it relaxed 95 poses with the bonds half made, tried to climb from 2 of them to saddles, and drove the bonds from 10 other starts, and found 8 paths, repeats included. 3 of the lowest paths were then tried in DFT. The record gives one that runs downhill from the gas if there is one, and otherwise the lowest, preferring those without side reactions. Each saddle has a negative curvature in DFT, and was followed down on both sides. A lower path, or another reaction altogether, may exist. Any barrier between the gas and the path's start wasn't searched for in DFT.", "clusters": "A value “on a cluster” is the slab's in HSE06-D3(BJ), plus the named method's less HSE06-D3(BJ)'s on H13Cl3Si12, which is cut from each structure around the reacting atoms, with H on its 13 cut bonds. A gas is its own cluster. Those runs are our DFT code's, all-electron and scalar-relativistic, with the functionals in x2c-TZVPPall with added diffuse functions, and with no counterpoise correction. Whatever the cluster leaves out, such as most of a molecule's binding by dispersion, stays the hybrid's. As a test of the cut, the change from r²SCAN+rVV10 to HSE06-D3(BJ) in the barrier differs by 0.04 eV between cluster and slab, or 20% of that value.", "zero_point_terms": "They are harmonic, from the vibrations of 9 atoms at and around the reacting bonds, with all the others held. Each is for r²SCAN+rVV10's own states, and needn't suit a method whose value is between others. ", "warnings": "The optimiser's points go through the program's interface for dynamics, which can warn of a trajectory's energy whenever the search jumps to an unrelated structure. A real change of electronic state at a given structure shows against its single point, and is then listed as a doubt."}, "known_errors": ["This sort of step missed our check against measurements. Against the measured activation energy of acetylene's sticking on Si(001), with zero-point terms added and the lowest of our mechanisms, r²SCAN+rVV10 was 0.50 eV too low (311% of its size). On the same structures the error was 0.48 eV (302%) in HSE06-D3(BJ), 0.41 eV (255%) in rev-vdW-DF2, 0.01 eV (6%) in RPBE. An apparent activation energy of sticking is only a rough measure of the saddle's energy from the gas.", "In 94 random steps of this kind, a second search with two to four times the tries found a path more than 0.1 eV lower, or one with no barrier, in 6, where barriers averaged 1.0 eV. Six slower ones hadn't ended, and neither search can find a mechanism that wasn't among its routes.", "On our structures, mostly of non-metals, VASP's single points repeated 133 of r²SCAN+rVV10's barriers to 0.008 eV on average (1% of their mean size), and 159 reaction energies to 0.012 eV (1%). A finer k-mesh moved such values by under 0.01 eV on average (under 1%), and by 0.17 eV at most.", "Energies are electronic ones, extrapolated to no smearing, with no zero-point, thermal or entropy terms and no spin–orbit coupling. They hold for this slab and coverage, and the slab's size wasn't varied for this case."], "doubts": ["Some of these results are doubtful; see the notes after them."], "reacting_bonds": {"site_and_mechanism": "the Si atom bridges the two sites", "bonds_to_form": ["Si159–Si11", "Si159–Si12"]}, "outcome": "One saddle was found on the path.", "values": [{"quantity": "barrier", "definition": "The energy of the saddle less that of the path's start.", "eV": {"r²SCAN+rVV10": 0.18, "HSE06-D3(BJ)": 0.14, "rev-vdW-DF2": 0.15, "RPBE": 0.13, "ωB97M-V on a cluster": 0.19}, "agreement": "The slab's 3 methods with dispersion span 0.04 eV, or 22% of r²SCAN+rVV10's value.", "zero_point_term_to_add_eV": {"r²SCAN+rVV10": -0.02}}, {"quantity": "saddle's energy from the gas", "definition": "The energy of the saddle less that of the reactants apart. It's negative where the saddle lies below the gas's level.", "eV": {"r²SCAN+rVV10": -1.51, "HSE06-D3(BJ)": -1.65, "rev-vdW-DF2": -1.27, "RPBE": -0.56, "ωB97M-V on a cluster": -1.34}, "agreement": "The slab's 3 methods with dispersion agree on the sign, and span 0.38 eV, or 25% of r²SCAN+rVV10's value. RPBE, without dispersion, has the same sign as r²SCAN+rVV10.", "zero_point_term_to_add_eV": {"r²SCAN+rVV10": 0.05}}, {"quantity": "reverse barrier", "definition": "The energy of the saddle less that of the path's end.", "eV": {"r²SCAN+rVV10": 1.12, "HSE06-D3(BJ)": 0.99, "rev-vdW-DF2": 0.87, "RPBE": 0.8, "ωB97M-V on a cluster": 0.92}, "agreement": "The slab's 3 methods with dispersion span 0.25 eV, or 22% of r²SCAN+rVV10's value.", "zero_point_term_to_add_eV": {"r²SCAN+rVV10": -0.03}}, {"quantity": "adsorption energy, with a bond of the step's already formed", "definition": "The energy of the path's start less that of the reactants apart. In that state Si12–Si159 formed already, so the step has begun. Only places near the reacting sites were searched.", "eV": {"r²SCAN+rVV10": -1.69, "HSE06-D3(BJ)": -1.79, "rev-vdW-DF2": -1.43, "RPBE": -0.69, "ωB97M-V on a cluster": -1.53}, "agreement": "The slab's 3 methods with dispersion agree on the sign, and span 0.36 eV, or 21% of r²SCAN+rVV10's value. RPBE, without dispersion, has the same sign as r²SCAN+rVV10.", "zero_point_term_to_add_eV": {"r²SCAN+rVV10": 0.06}}, {"quantity": "reaction energy", "definition": "The energy of the path's end less that of the reactants apart. It's negative where the step releases energy. The product is the minimum in which this path ends, and may not be the lowest.", "eV": {"r²SCAN+rVV10": -2.63, "HSE06-D3(BJ)": -2.64, "rev-vdW-DF2": -2.15, "RPBE": -1.36, "ωB97M-V on a cluster": -2.26}, "agreement": "The slab's 3 methods with dispersion agree on the sign, and span 0.49 eV, or 19% of r²SCAN+rVV10's value. RPBE, without dispersion, has the same sign as r²SCAN+rVV10.", "zero_point_term_to_add_eV": {"r²SCAN+rVV10": 0.07}}], "rate_constants": {"about": "log₁₀ of rates in s⁻¹ over one saddle at one site, by harmonic transition-state theory. Each takes its method's energies, and r²SCAN+rVV10's quantum vibrations of the atoms that the zero-point terms cover, with those under 50 cm⁻¹ raised to that. The spread is that of the methods with dispersion. It isn't the whole error, since tunnelling, other paths, anharmonic motion and the other atoms' entropy are left out. None is given where a barrier is too low for the theory, or from a molecule that the method binds by under 3kT. They haven't been checked against measurements, and aren't rates of growth or etching.", "tables": [{"of": "From the path's start over the saddle. The molecule can desorb instead, so this doesn't rank gases by how readily they react. ", "rates": [{"celsius": 400, "log10_per_second": {"r²SCAN+rVV10": 11.6, "HSE06-D3(BJ)": 11.9, "rev-vdW-DF2": 11.8, "RPBE": 11.9, "ωB97M-V on a cluster": 11.5}, "spread_in_decades": 0.4}, {"celsius": 600, "log10_per_second": {"r²SCAN+rVV10": 11.9, "HSE06-D3(BJ)": 12.1, "rev-vdW-DF2": 12.1, "RPBE": 12.2, "ωB97M-V on a cluster": 11.8}, "spread_in_decades": 0.3}, {"celsius": 800, "log10_per_second": {"r²SCAN+rVV10": 12.1, "HSE06-D3(BJ)": 12.3, "rev-vdW-DF2": 12.2, "RPBE": 12.3, "ωB97M-V on a cluster": 12.1}, "spread_in_decades": 0.2}, {"celsius": 1000, "log10_per_second": {"r²SCAN+rVV10": 12.2, "HSE06-D3(BJ)": 12.4, "rev-vdW-DF2": 12.3, "RPBE": 12.4, "ωB97M-V on a cluster": 12.2}, "spread_in_decades": 0.2}]}, {"of": "Backwards from the path's end over the saddle. ", "rates": [{"celsius": 400, "log10_per_second": {"r²SCAN+rVV10": 4.6, "HSE06-D3(BJ)": 5.6, "rev-vdW-DF2": 6.5, "RPBE": 7.0, "ωB97M-V on a cluster": 6.2}, "spread_in_decades": 1.9}, {"celsius": 600, "log10_per_second": {"r²SCAN+rVV10": 6.5, "HSE06-D3(BJ)": 7.3, "rev-vdW-DF2": 8.0, "RPBE": 8.4, "ωB97M-V on a cluster": 7.7}, "spread_in_decades": 1.5}, {"celsius": 800, "log10_per_second": {"r²SCAN+rVV10": 7.8, "HSE06-D3(BJ)": 8.4, "rev-vdW-DF2": 8.9, "RPBE": 9.3, "ωB97M-V on a cluster": 8.7}, "spread_in_decades": 1.1}, {"celsius": 1000, "log10_per_second": {"r²SCAN+rVV10": 8.6, "HSE06-D3(BJ)": 9.1, "rev-vdW-DF2": 9.6, "RPBE": 9.8, "ωB97M-V on a cluster": 9.4}, "spread_in_decades": 1.0}]}]}, "notes": ["In the potential, 5 of the 8 paths that were found reached the product with no saddle.", "The first search's path had its top at -1.51 eV from the reactants apart in r²SCAN+rVV10, and a saddle at which none of the step's bonds was clearly changing. So the search was repeated from another seed. That gave a path whose saddles and end reach -1.51 eV, and whose last energy, with any further reactions, is -2.63 eV. It was less sound or not clearly better, so this record gives the first. The first's last energy is -2.63 eV.", "HSE06-D3(BJ)'s values, and those on a cluster that build on them, are less sure, since the program warned of the surface before the step (dispersion reference change)."], "states": {"about": "All of these are r²SCAN+rVV10's, unless a key names another method. An atom's number is its place in the cell, and a bonded neighbour is any atom within about 1.3 times the sum of the covalent radii, which at a saddle can be a mere contact. Energies count from the surface before the step, with any arriving gas far away. An imaginary wavenumber is from DFT's curvature along a direction that the optimiser's model gave, so its size is a lower limit. Bader's charges are left out where their basins were doubtful, and on a slab with covalent bonds between like atoms, where their signs can mislead. Löwdin's are on another scale, and are too positive by the electrons that their orbitals miss, as their mean shows. A slab's gap and edges are those of the whole thin slab at its k-points, surface states and underside included, so they aren't the material's own. Those points omit Γ, so they can overstate even the slab's gap, and serve only to compare states. Where a molecule has no bound empty level, its LUMO is a state of its box. The dipole is the whole cell's, and is positive where its positive end is on top.", "in_order": [{"state": "the surface before the step", "is": "a minimum", "bonded_neighbours_Å": {"Si11": "Si12 2.30, Si27 2.38, Si23 2.38", "Si12": "Si11 2.30, Si28 2.33, Si24 2.33"}, "loewdin_charges_e": {"Si11": -0.08, "Si12": 0.24, "mean of all atoms": 0.04}, "gap_eV": {"r²SCAN+rVV10": 1.18, "HSE06-D3(BJ)": 1.57}, "band_edges_from_the_vacuum_eV": {"r²SCAN+rVV10": {"highest_filled": -6.08, "lowest_empty": -4.9}, "HSE06-D3(BJ)": {"highest_filled": -6.34, "lowest_empty": -4.77}}, "dipole_e_Å": -1.12}, {"state": "the arriving gas", "is": "a molecule of SiCl₂", "bonded_neighbours_Å": {"Si159": "Cl160 2.08, Cl161 2.08"}, "loewdin_charges_e": {"Si159": 0.6, "mean of all atoms": 0.06}, "homo_lumo_gap_eV": {"r²SCAN+rVV10": 3.3, "HSE06-D3(BJ)": 4.12}}, {"state": "the path's start", "is": "a minimum", "energy_eV": -1.69, "lengths_Å": {"Si159–Si11": 3.61, "Si159–Si12": 2.37}, "bonded_neighbours_Å": {"Si11": "Si27 2.37, Si23 2.38, Si12 2.43", "Si12": "Si28 2.37, Si159 2.37, Si24 2.41, Si11 2.43", "Si159": "Cl160 2.02, Cl161 2.03, Cl158 2.34, Si12 2.37"}, "loewdin_charges_e": {"Si11": -0.16, "Si12": 0.0, "Si159": 0.86, "mean of all atoms": 0.04}, "gap_eV": {"r²SCAN+rVV10": 1.21, "HSE06-D3(BJ)": 1.61}, "dipole_e_Å": -0.86, "other_bonds_since_the_reactants": "Cl158–Si159 formed"}, {"state": "the saddle", "is": "a saddle", "energy_eV": -1.51, "lengths_Å": {"Si159–Si11": 3.44, "Si159–Si12": 2.33}, "imaginary_wavenumber_per_cm": 33, "bonded_neighbours_Å": {"Si11": "Si23 2.38, Si27 2.38, Si12 2.42", "Si12": "Si159 2.33, Si28 2.38, Si24 2.39, Si11 2.42", "Si159": "Cl160 2.01, Cl161 2.01, Si12 2.33"}, "loewdin_charges_e": {"Si11": -0.16, "Si12": 0.02, "Si159": 0.86, "mean of all atoms": 0.04}, "gap_eV": {"r²SCAN+rVV10": 1.02, "HSE06-D3(BJ)": 1.46}, "dipole_e_Å": -0.78}, {"state": "the path's end", "is": "a minimum", "energy_eV": -2.63, "lengths_Å": {"Si159–Si11": 2.33, "Si159–Si12": 2.33}, "bonded_neighbours_Å": {"Si11": "Si159 2.33, Si23 2.35, Si27 2.35, Si12 2.46", "Si12": "Si159 2.33, Si28 2.35, Si24 2.35, Si11 2.46", "Si159": "Cl160 2.03, Cl161 2.03, Si12 2.33, Si11 2.33"}, "loewdin_charges_e": {"Si11": -0.04, "Si12": -0.04, "Si159": 0.73, "mean of all atoms": 0.04}, "gap_eV": {"r²SCAN+rVV10": 1.85, "HSE06-D3(BJ)": 2.31}, "dipole_e_Å": -1.06}]}, "structures": {"about": "Positions in Å of the reacting groups and the atoms that hold them, with the vacuum along +z. The slab is periodic in its plane, so two bonded atoms may be printed a cell apart. The minima and saddles are r²SCAN+rVV10's.", "the path's start": "Si11 8.12 7.70 15.28; Si12 10.53 7.78 14.96; Si23 7.79 5.87 13.79; Si24 11.41 5.83 13.86; Si27 7.76 9.49 13.76; Si28 11.37 9.55 13.64; Cl158 11.42 10.91 16.88; Si159 11.09 8.61 17.11; Cl160 12.79 8.17 18.11; Cl161 9.59 8.64 18.46", "the saddle": "Si11 8.12 7.68 15.26; Si12 10.51 7.72 14.86; Si23 7.79 5.85 13.78; Si24 11.41 5.78 13.80; Si27 7.78 9.51 13.78; Si28 11.39 9.60 13.69; Cl158 11.56 11.20 16.86; Si159 11.01 7.99 17.12; Cl160 12.57 7.20 18.11; Cl161 9.68 8.65 18.47", "the path's end": "Si11 8.38 7.68 14.96; Si12 10.84 7.69 14.96; Si23 7.79 5.73 13.79; Si24 11.43 5.74 13.80; Si27 7.79 9.64 13.80; Si28 11.43 9.64 13.79; Cl158 11.70 11.69 16.86; Si159 9.61 7.69 16.94; Cl160 9.62 6.05 18.14; Cl161 9.60 9.33 18.13"}, "notes_on_the_results": {"doubts": ["One of the potential's lowest adsorbed complexes reacted as DFT relaxed it, by this step or another, so there may be a way with no barrier, or a deeper well before the saddle.", "At the saddle none of the step's own bonds is clearly forming or breaking: each is either well beyond a bond's length or little changed by the unstable mode, in which Cl160 moves most. So it's either a very loose saddle or that of another motion on the way, such as a group's turning. Values that rest on it are this path's, and a better path may lie lower."]}, "run_times": ["relaxations with the learned potential PET-MAD and D3(BJ) (158 atoms): 107 s on 8 vCPUs (AMD EPYC).", "search for the step's paths with the learned potential PET-MAD and D3(BJ), 2 runs (161 atoms): 1,708 to 2,724 s each on 16 vCPUs (AMD EPYC, Intel Xeon).", "r²SCAN+rVV10 relaxation in our DFT code, with the learned potential PET-MAD choosing the steps, 4 runs (158 to 161 atoms): 74 to 303 s each on 16 vCPUs (AMD EPYC, Intel Xeon).", "r²SCAN+rVV10 single point in our DFT code, with a search for lower electronic states, 10 runs (158 to 161 atoms): 153 to 232 s each on 16 vCPUs (AMD EPYC).", "r²SCAN+rVV10 relaxation of a molecule in our DFT code, with the learned potential PET-MAD choosing the steps (3 atoms): 15 s on 8 vCPUs (AMD EPYC).", "r²SCAN+rVV10 single point of a molecule in our DFT code, with a search for lower electronic states (3 atoms): 24 s on 8 vCPUs (AMD EPYC).", "r²SCAN+rVV10 search for saddles and their ends in our DFT code, with the learned potential PET-MAD choosing the steps, 2 runs (161 atoms): 1,268 to 1,746 s each on 16 vCPUs (AMD EPYC).", "rev-vdW-DF2 single point of a molecule in our DFT code, with a search for lower electronic states (3 atoms): 11 s on 8 vCPUs (AMD EPYC).", "RPBE single point of a molecule in our DFT code, with a search for lower electronic states (3 atoms): 6 s on 8 vCPUs (AMD EPYC).", "HSE06-D3(BJ) single point of a molecule in our DFT code, with a search for lower electronic states (3 atoms): 16 s on 8 vCPUs (AMD EPYC).", "rev-vdW-DF2 single point in our DFT code, with a search for lower electronic states (158 atoms): 73 s on 16 vCPUs (AMD EPYC).", "RPBE single point in our DFT code, with a search for lower electronic states (158 atoms): 59 s on 16 vCPUs (AMD EPYC).", "HSE06-D3(BJ) single point in our DFT code, with a search for lower electronic states (158 atoms): 27 s on one H200.", "rev-vdW-DF2 single points on 3 structures in our DFT code, with a search for lower electronic states, 2 runs (161 atoms): 306 to 754 s each on 16 vCPUs (AMD EPYC, Intel Xeon).", "RPBE single points on 3 structures in our DFT code, with a search for lower electronic states, 2 runs (161 atoms): 161 to 286 s each on 16 vCPUs (AMD EPYC).", "HSE06-D3(BJ) single points on 3 structures in our DFT code, with a search for lower electronic states, 2 runs (161 atoms): 61 to 68 s each on one H200.", "r²SCAN+rVV10 force constants by finite differences in our DFT code, 7 runs (158 to 161 atoms): 429 to 1,186 s each on 16 vCPUs (AMD EPYC).", "r²SCAN+rVV10 force constants by finite differences in our DFT code (3 atoms): 42 s on 8 vCPUs (AMD EPYC).", "single points of a molecule or a capped cluster in HSE06-D3(BJ), ωB97M-V, r²SCAN+rVV10, in a triple-zeta basis, in our DFT code, 5 runs (3 to 28 atoms): 6 to 50 s each on 8 vCPUs (AMD EPYC)."]}